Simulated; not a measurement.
{"formula": "RbSbS2", "space_group": "P-1", "property": "Bader charges", "method": {"name": "r²SCAN+rVV10, with Bader's analysis of the density", "program": "our DFT code", "known_error": "In our tests on over 100 crystals, our DFT code's and VASP's mean charges of an element differed by 0.01 e in the median, and by about 0.3 e at most, in perchlorates, where our DFT code's match a calculation with all the electrons."}, "notes": ["Sites are numbered by element in the order of the structure's list, and are given only where an element's atoms differ by 0.05 e or more.", "A Bader charge is not an oxidation state: in a salt it's usually smaller, and in an alloy it also counts how the atoms share the space.", "Our own script averages the atoms' charges, and gives any maximum of the density on a bond between two like atoms of a non-metal or metalloid to those atoms.", "The values leave out spin–orbit coupling.", "The remaining notes are on the crystal's structure and ground state.", "A measured crystal that otherwise matches it is reported with a distortion to a lower symmetry, which the calculated one lacks.", "The gap in r²SCAN+rVV10 is typically 20 to 30% too narrow, by our tests."], "caution": "The crystal's structure or ground state is in some doubt; see the notes after the results.", "structure": {"cell": {"a": 6.45, "b": 6.467, "c": 12.095, "alpha": 101.11, "beta": 99.47, "gamma": 103.97}, "sites": [["Rb", "2i", 0.1702, 0.4361, 0.3466], ["Rb", "2i", 0.2118, 0.8907, 0.0778], ["Sb", "2i", 0.2843, 0.9877, 0.5868], ["Sb", "2i", 0.3051, 0.4161, 0.8463], ["S", "2i", 0.2611, 0.0235, 0.8179], ["S", "2i", 0.2915, 0.3754, 0.6239], ["S", "2i", 0.3056, 0.4226, 0.0922], ["S", "2i", 0.3285, 0.983, 0.3665]], "relaxed_in": "r²SCAN+rVV10", "starting_structure": "a calculated one from the Materials Project"}, "values": {"mean_charges_e": {"Rb": 0.82, "Sb": 1.17, "S": -0.99}, "charges_of_unlike_sites_e": {"S1": -1.01, "S2": -0.96, "S3": -1.03, "S4": -0.97}, "mean_basin_volumes_Å3": {"Rb": 26.7, "Sb": 25.9, "S": 32.2}}, "ground_state": {"method": "r²SCAN+rVV10", "program": "our DFT code", "energy_above_hull_meV_per_atom": 0, "magnetic_order": "none"}, "notes_on_the_results": {"notes": ["The remaining notes are on the crystal's structure and ground state.", "Only estimates put some other structures of this formula higher, so one may still be lower. They rest partly on a stored DFT result in our DFT code's r²SCAN, shifted by a fit to the scale of our DFT code's r²SCAN+rVV10, and partly on a structure that a learned potential relaxed, and DFT didn't."]}, "run_times": {"this_property": ["Our DFT code, r²SCAN+rVV10 single point with Bader charges (16 atoms, 100 k-points): 16 s on 16 vCPUs (AMD EPYC)."]}}